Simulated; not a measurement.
{"material": "amorphous Si₅₈Ca₁₆Ti₁₅Al₁₁ oxide", "nominal_atomic_percent": {"Al": 3.95, "Ca": 5.75, "O": 64.09, "Si": 20.83, "Ti": 5.39}, "how_its_cells_were_made": "The learned potential PET-MAD-S 1.6 cooled 6 melts of about 101 atoms (starting temperature 3600 to 4400 K) at 78 to 96 K/ps, with its pressure corrected to DFT's, to 45% of their starting temperature, and then to 300 K in a few ps. VASP, in r²SCAN+rVV10 without spin, then relaxed each glass's atoms and volume at 0 K. Springs kept the hot anions from pairing. So fast a quench leaves more disorder than a real glass has, and the composition may really crystallise or unmix.", "cell": "Number 6 of 6. One cell's values scatter about the glass's.", "atoms_in_the_cell": {"Al": 4, "Ca": 6, "O": 64, "Si": 21, "Ti": 5}, "structure": {"method": "A learned potential's quench, last relaxed in r²SCAN+rVV10 by our DFT code.", "cubic_cell_side_angstrom": 11.207, "positions_angstrom": {"Al": [[9.65, 1.03, 0.91], [9.51, 6.81, 3.17], [9.22, 10.11, 3.39], [10.97, 7.22, 10.27]], "Ca": [[9.09, 8.7, 0.69], [2.46, 5.3, 0.78], [6.53, 0.91, 2.0], [7.54, 1.46, 5.7], [8.62, 4.05, 7.64], [1.47, 5.21, 8.23]], "O": [[4.66, 4.79, 5.27], [3.97, 4.7, 2.66], [6.22, 10.28, 6.48], [0.21, 5.58, 10.76], [1.62, 7.08, 6.37], [0.88, 2.76, 3.92], [0.04, 8.65, 0.08], [10.67, 1.93, 1.96], [7.7, 1.96, 7.93], [5.92, 8.75, 4.35], [5.27, 2.66, 9.29], [10.52, 6.68, 4.56], [3.37, 1.46, 10.77], [1.76, 10.03, 1.48], [6.11, 0.27, 4.06], [10.67, 0.93, 10.69], [2.49, 1.48, 8.0], [5.97, 0.15, 8.84], [9.0, 8.46, 2.88], [1.21, 2.98, 9.76], [2.15, 9.34, 7.63], [2.36, 9.24, 10.25], [5.55, 6.26, 9.48], [3.88, 0.35, 1.86], [0.83, 7.43, 8.94], [10.59, 5.46, 7.26], [3.95, 6.9, 3.9], [6.46, 3.82, 3.17], [10.18, 6.61, 1.54], [3.82, 9.26, 2.94], [1.04, 3.18, 6.47], [7.68, 9.32, 8.46], [3.26, 7.16, 8.72], [8.18, 10.3, 4.79], [2.22, 7.39, 0.93], [11.05, 1.51, 8.1], [0.9, 0.6, 5.95], [8.16, 3.5, 5.19], [3.58, 8.85, 5.56], [5.75, 4.85, 0.72], [8.54, 5.38, 3.16], [7.73, 6.38, 7.47], [5.23, 6.9, 6.92], [8.78, 10.91, 1.77], [9.75, 3.14, 9.64], [5.43, 1.82, 6.8], [9.28, 7.43, 9.88], [2.13, 11.18, 3.78], [6.15, 4.38, 7.25], [3.36, 3.94, 7.81], [4.88, 2.55, 1.52], [0.47, 4.37, 1.82], [10.69, 10.87, 3.85], [1.0, 9.29, 5.22], [3.26, 2.64, 5.26], [2.18, 2.5, 1.67], [9.25, 4.33, 0.65], [9.92, 8.22, 7.04], [5.17, 8.87, 8.62], [8.2, 1.98, 0.4], [6.93, 5.84, 5.06], [7.39, 4.07, 9.95], [2.15, 4.93, 4.57], [3.64, 4.25, 10.35]], "Si": [[1.85, 3.37, 5.05], [0.7, 2.82, 2.33], [4.34, 8.41, 4.21], [3.67, 5.35, 4.17], [6.25, 9.97, 8.07], [1.13, 1.65, 7.13], [0.82, 10.82, 4.68], [2.87, 10.48, 2.55], [7.59, 4.61, 4.18], [2.11, 8.62, 6.17], [3.49, 1.74, 1.12], [2.15, 8.37, 8.92], [8.56, 3.35, 10.77], [4.85, 7.29, 8.45], [11.02, 2.08, 9.62], [10.57, 5.19, 0.91], [1.63, 8.78, 0.45], [6.16, 1.69, 8.29], [6.41, 5.83, 6.59], [6.56, 10.15, 4.87], [5.34, 4.06, 2.04]], "Ti": [[5.52, 4.52, 10.08], [8.65, 7.8, 8.19], [10.93, 6.87, 6.25], [4.48, 3.4, 6.53], [3.08, 2.62, 9.36]]}}, "density": {"method": "The volume that VASP's r²SCAN+rVV10 gave after the learned potential's quench.", "known_error": "It was 4% from the measured density (root mean square) in 45 oxide glasses and dense films.", "g_per_cm3": 2.6}, "thermal_conductivity": {"method": "Calculated by the harmonic theory of Allen and Feldman, in r²SCAN+rVV10 without spin, by our plane-wave PAW DFT code. That relaxed the cell's atoms again at its volume, to 0.003 eV/Å, and found its force constants by perturbation theory, at 500 eV and Γ. They were interpolated to 4×4×4 wavevectors, with the long-ranged forces of the Born charges. A mode's diffusivity sums its couplings to the others by the heat flux, and we gave that sum's delta function a Gaussian's standard deviation of 1.4 meV, which is four spacings of the lower half of the modes. The modes have Bose–Einstein statistics, and the structure is frozen at every temperature. Anharmonicity, the long free paths of sound waves, any electrons' heat and a film's interfaces are left out.", "known_error": "It usually reads low, and it failed its check on films. For about 55 bulk oxide glasses at room temperature, it gave a median 0.8 of the measured value, and 0.65 to 1.1 for eight in ten. About a quarter of those were measured as diffusivities, which we multiplied by our own heat capacities. For 19 oxide and nitride films the median was 0.8 too, but that range was 0.5 to 1.6, and it predicted the changes between one laboratory's films no better than assuming none. In–Zn and In–Ga–Zn oxides read 0.45 to 0.75, and no oxide of Hf or Zr could be checked. Other temperatures are nearly unchecked, and the cold values can be much lower still, as Si₃N₄'s was at 100 K.", "at_300_k_w_per_m_k": 0.852, "along_x_y_and_z_at_300_k_w_per_m_k": [0.743, 0.851, 0.962], "by_temperature_w_per_m_k": {"100 K": 0.434, "150 K": 0.6, "200 K": 0.713, "250 K": 0.793, "300 K": 0.852, "400 K": 0.931, "500 K": 0.98, "600 K": 1.01}}, "dielectric_response": {"method": "Perturbation theory in r²SCAN+rVV10 by our DFT code, on a shifted 2×2×2 mesh, with the ions' part from the harmonic modes at Γ. One soft mode can dominate that part in a cell.", "known_error": "These weren't themselves checked against measurements. In 356 oxide cells both constants were a median 2% above those of a method in VASP, whose static constant erred by about 25% against measured oxides. That one was 1.6 to 1.8 times too high for five of nine films with much La or Zr, and only 0.4 to 0.6 of the four highest measured constants, those of Nb₂O₅, SrTa₂O₆, LaLuO₃ and a bismuth borate.", "electronic_dielectric_constant": 2.61, "static_dielectric_constant": 6.7, "mean_born_charges_e": {"Al": 2.71, "Ca": 2.36, "O": -1.78, "Si": 3.29, "Ti": 3.9}}, "run_times": ["r²SCAN+rVV10 relaxation, perturbation theory with a field and Allen–Feldman sums in our DFT code (100 atoms): 451 s on 16 vCPUs (AMD EPYC)."]}